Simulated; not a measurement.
{"formula": "Ti4SiN3", "space_group": "P6_3/mmc", "property": "surface energy and work function", "of": {"face": "(0 0 0 1)", "terminations": ["Ti, with N at 1.16 Å beneath it as cut", "Si, with Ti at 2.02 Å beneath it as cut"]}, "method": {"name": "r²SCAN on a slab", "program": "dft", "known_error": "In our r²SCAN tests, work functions were 0.2 eV too low on average and up to 0.7 (37 faces of 16 crystals), and five elements' mean surface energies within 21% of measurement; compounds' are untested."}, "notes": ["The surface stress is rough: in our test on one face of a metal, it went from 0.8 to 1.9 N/m with the mesh and the thickness.", "The cut breaks 38.8 Ti–Si (2.66 Å) bonds per nm², for the two new faces together.", "The slab's two sides differ, so its energy and stress are their means, and any pair of numbers is in the order of the terminations.", "The slab is bare and stoichiometric. A learned potential (PET-OMat) chose its cut and starting positions, from which r²SCAN relaxed it, with its middle held. A reconstruction may have been missed, and no other thickness was tried."], "values": {"mean_surface_energy_J_per_m2": 2.87, "work_function_eV": [4.78, 5.68], "mean_tensile_surface_stress_averaged_over_directions_N_per_m": 2.2, "outer_atoms_move_out_from_slab_middle_A": [{"Ti": -0.04}, {"Si": 0.14}]}, "structure": {"cell": {"a": 2.99, "c": 22.506}, "sites": [["Ti", "4e", 0, 0, 0.1604], ["Ti", "4f", "1/3", "2/3", 0.0552], ["Si", "2c", "1/3", "2/3", 0.25], ["N", "2a", 0, 0, 0], ["N", "4f", "1/3", "2/3", 0.6088]], "relaxed_in": "r²SCAN", "starting_structure": "a calculated one from the Open Quantum Materials Database", "slab": {"atoms": 16, "thickness_A": 22.5, "surface_cell": {"a": 2.99, "b": 2.99, "gamma": 120.0}}}, "ground_state": {"method": "r²SCAN", "program": "dft", "energy_above_hull_meV_per_atom": 32, "magnetic_order": "none"}, "run_times": {"this_property": ["The learned potential PET-OMat, first guess at the structure, which DFT may not use (16 atoms): 8 s on 4 vCPUs (Intel Xeon).", "The learned potential PET-OMat, screening and relaxations of candidate slabs, 4 runs: from 35 s (at most 112 atoms, 1 face) to 2.1 min (at most 200 atoms, 4 faces) on 16 vCPUs (AMD EPYC), summing to 5.3 min.", "r²SCAN relaxation in a fixed cell (64 atoms, 26 k-points, cell with vacuum, 6 steps): 6 s on one H100 GPU.", "r²SCAN relaxation in a fixed cell (16 atoms, 169 k-points, cell with vacuum, 4 steps): 22 s on 4 vCPUs (AMD EPYC 9R45).", "r²SCAN relaxation in a fixed cell (64 atoms, 26 k-points, cell with vacuum, 6 steps): 3.1 min on 16 vCPUs (AMD EPYC).", "r²SCAN single point (64 atoms, 57 k-points, cell with vacuum): 4 s on one H100 GPU.", "r²SCAN single point, 4 runs (16 atoms): from 29 s (1,083 k-points) to 2.5 min (1,482 k-points) on 4 vCPUs, summing to 4.9 min.", "r²SCAN single point (64 atoms, 57 k-points, cell with vacuum): 5.8 min on 16 vCPUs (Intel Xeon).", "Together these used 4.2 vCPU-hours and 10 s of an H100.", "These runs were for 3 cuts of its faces together."]}}